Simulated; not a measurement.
{"formula": "KSbO2", "space_group": "C2/c", "property": "lattice thermal conductivity", "of": {"temperature_K": 600}, "method": {"name": "the phonons' Boltzmann equation with three-phonon, four-phonon and isotope scattering, and wave-like tunnelling between branches, on forces from r²SCAN", "program": "The DFT code, phono3py 4.13 and FourPhonon 1.3, with our own scripts for the force constants", "known_error": "In our tests near 300 K, some in PBEsol, crystals that were too anharmonic for this method or had imaginary modes came out at 0.3 to 4 times the measured value."}, "notes": ["The crystal is taken as perfectly ordered, and any mixing of its elements on one kind of site, as in a solid solution, would usually lower the conductivity, and greatly if their masses differ widely.", "Wavevectors q are in the reciprocal axes of the conventional cell. After ≡ comes the shortest equivalent one.", "The values leave out spin–orbit coupling.", "The remaining notes are on the crystal's structure and ground state.", "The gap in r²SCAN is typically 20 to 30% too narrow, by our tests."], "caution": "Some of these results are doubtful; see the notes after them.", "values": {"conductivity_W_per_m_K": null}, "structure": {"cell": {"a": 7.879, "b": 8.325, "c": 5.598, "beta": 124.81}, "sites": [["K", "4e", 0, 0.1345, 0.25], ["Sb", "4e", 0, 0.5978, 0.25], ["O", "8f", 0.1811, 0.4488, 0.219]], "relaxed_in": "r²SCAN", "starting_structure": "a calculated one from the Materials Project"}, "ground_state": {"method": "r²SCAN", "program": "dft", "energy_above_hull_meV_per_atom": 0, "magnetic_order": "none"}, "notes_on_the_results": {"notes": ["The conductivity isn't settled, since at 600 K the calculated widths of its phonons are on average 11.4% of their frequencies, and we trust this perturbation theory only up to 8%. Without four-phonon scattering, whose calculated rates are unsure once they are so high, the mean width would be 7.3%. The fitted force constants give no imaginary phonon.", "The solution itself came to 1.07 W/(m K), as a mean over directions. That and the figures below may be far off, and count as no values. In our tests, crystals that were too anharmonic mostly came out at 0.4 to 0.9 times their measured conductivities, but CuI at 4 times. The force constants were fitted to the forces in 178 randomly displaced supercells, with Born charges found by perturbation theory with r²SCAN.", "By direction, the solution came to 1.05 W/(m K) along a, 0.48 along b and 1.83 along c, and its principal values are 0.48, 0.87 and 1.86. The lowest lies along b.", "The heat capacity is 2.10 MJ/(m³ K). In displacements as large as classical thermal motion's, the cubic forces are 26% of the harmonic ones. The strongest bonds set that figure, which says little of a loosely held atom. Over all the modes, most of which carry little heat, the phonons' widths are on average 11.4% of their frequencies, and would be 7.3% without four-phonon scattering. Four-phonon collisions make 25% of the scattering of those that carry the heat.", "Half of the heat is carried by phonons below 42 cm⁻¹, and nine tenths below 381, in a spectrum that reaches 657 and whose widest gap runs from 497 to 536. Half is carried by free paths of over 6.6 nm, in modes that hold 1.00% of the heat capacity. Half is carried by phonons that are faster than 2.3 km/s, and half by those that live longer than 2.8 ps. These medians follow whichever modes still carry the heat, so more scattering can raise them. Those figures are of the mean over directions. In the worst one, half of the heat is carried by modes that hold 0.37% of the heat capacity, and the carriers' velocities have a median component that way of 1.3 km/s, and their lifetimes a median of 3.1 ps. In the best, those are 0.72%, 2.2 km/s and 2.5 ps.", "By frequency, in steps of 100 cm⁻¹ from zero, the shares of the heat are 72, 7, 5, 7, 3 and 4%, with 2% above 600. By branch, counted from the lowest at each wavevector, the first 6 carry 19, 23, 28, 1, 1 and 1%, and the other 18 together 27%.", "These are the 8 modes with the largest shares of the heat on this mesh of 1,386 wavevectors, each with its number of equivalent wavevectors, its frequency, speed and lifetime, and their joint share: branch 3 at q = (1/9, 0, −1/11), ×2, 29 cm⁻¹, 5.1 km/s, 14 ps, 3.3%; branch 3 at q = (1/9, 1/7, −1/11), ×4, 33 cm⁻¹, 4.5 km/s, 7.3 ps, 2.4%; branch 3 at q = (1/9, 0, 0), ×2, 24 cm⁻¹, 4.2 km/s, 15 ps, 2.4%; branch 3 at q = (0, 0, 1/11), ×2, 33 cm⁻¹, 4.9 km/s, 10 ps, 2.2%; branch 3 at q = (0, 1/7, 1/11), ×4, 36 cm⁻¹, 4.4 km/s, 6.4 ps, 1.9%; branch 3 at q = (1/9, 1/7, 0), ×4, 28 cm⁻¹, 3.8 km/s, 8.1 ps, 1.8%; branch 2 at q = (0, 0, 1/11), ×2, 20 cm⁻¹, 3.0 km/s, 19 ps, 1.6%; branch 3 at q = (0, 1/7, 0), ×2, 14 cm⁻¹, 2.4 km/s, 25 ps, 1.3%. The modes nearest Γ also stand for the longer waves that the mesh misses, so their shares, and those of the lowest frequencies, depend on the mesh. The four-phonon rates are sampled at random, so the lifetime and share of a mode that is scattered mostly that way can be far off.", "It would be 29% higher without four-phonon scattering, the same with one isotope of each element, and the same by relaxation times, which treat every collision as resisting the flow. Tunnelling between modes gives 26% of it, or 0.28 W/(m K), which is left out of the shares of the heat above. Our own correction for the longest sound waves, which phono3py's mesh samples poorly, gives 9% of the conductivity. In grains of 100 nm, whose walls scatter every phonon, it is 0.96 W/(m K), or 90% as much. That includes 0.28 W/(m K) of tunnelling, which was calculated again with the walls' scattering added to the modes' widths. Of the heat in those grains, tunnelling aside, half is carried below 48 cm⁻¹ and nine tenths below 402, and the lowest three branches carry 66%. With tunnelling, the conductivity within such a grain is 0.96 W/(m K) along a, 0.43 along b and 1.65 along c. Tunnelling isn't calculated again for the mean values without four-phonon scattering and with one isotope of each element, but is held at 0.28 W/(m K).", "By the fitted force constants, the lowest optical mode at Γ is 69 cm⁻¹, with 75% of its kinetic energy on Sb and 24% on O; and the lowest mode of the waves that double the cell, at the zone-boundary point q = (1, 0, 0) ≡ (0, 1, 0), is 38 cm⁻¹, with 67% of its kinetic energy on Sb, 17% on O and 16% on K. Under 40 cm⁻¹ the fit can be off by tens of cm⁻¹, and can hide a weak instability. A mode can be low because its atoms are heavy, so these shares needn't show which atom is held most loosely.", "At 600 K its phonons are strongly damped. Heat then also shifts their frequencies, which is left out, and can change the value by a third or more.", "A separate calculation of its harmonic spectrum, by frozen waves, found no imaginary mode at its own wavevectors.", "The remaining notes are on the crystal's structure and ground state.", "Learned potentials relaxed some other structures of this formula and put them higher, and DFT didn't calculate them, so one may still be lower."]}, "run_times": {"this_property": ["Drawing of randomly displaced supercells: 2 s on 4 vCPUs (AMD EPYC).", "r²SCAN single point, 180 runs: from 6 s (24 atoms, 4 k-points) to 28 s (40 atoms, 9 k-points) on 4 vCPUs (AMD EPYC), summing to 49 min.", "r²SCAN single point, 2 runs (40 atoms, 12 k-points): 14 to 15 s each on 16 vCPUs (AMD EPYC).", "r²SCAN DFPT permittivity and Born charges with their ground state (8 atoms, 100 k-points, further k-points of its own for the field's response): 12 s on 16 vCPUs (AMD EPYC).", "phono3py and FourPhonon, phonon Boltzmann transport with three-phonon scattering and randomly sampled four-phonon processes, after a fit of force constants to given forces (8 atoms, 1,386 three-phonon q-points): 6.3 min on 16 vCPUs (Intel Xeon).", "Together these used 5.1 vCPU-hours."]}}